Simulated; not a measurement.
{"material": "amorphous SiO₂/largely crystalline HfO₂ with an oxide layer of Ba, at 10.9×10¹⁴ cations/cm²", "family": "thinner and thicker dipole layers between amorphous silica and largely crystalline hafnia", "design": {"dopant": "Ba", "codopant": null, "share": 50, "cations": 12}, "added_cations_1e14_per_cm2": {"Ba": 10.88}, "method": "Learned potentials made this structure. NEP89 quenched the two films, and PET-MAD relaxed them, and then, with every mass set to 25 u, melted the middle of the stack at 5000 K, held it at 3200 K for 4.5 ps, cooled it to 1400 K in 9 ps and then to 100 K, and relaxed it. r²SCAN at 500 eV (PAW, Γ point, dipole correction) then relaxed it for up to 12 steps, towards 0.12 eV/Å. Atoms tagged 0 stayed where the potentials put them, and those tagged 2 moved as one body. The undoped stacks' and crystalline oxides' values were calculated beforehand in the DFT code, with the same PAW files. A threshold shift is the vacuum step of a blank, which is the same stack with a layer of HfO₂, less this stack's. The blank's layer has as many cations as this one. What HSE06 adds to the blank is taken from a blank with eight. No cell was tested for whether bonds still join the silica to the hafnia.", "check_against_measurements": "At this dose the method failed its check. With La, Al and Y, mean shifts from the blank were 0.37 V off, where predicting no shift gives 0.29, though the three came out in the measured order. From the stack with no layer, which wasn't the check's zero, they were 0.20 V off. The measured values were interpolated or scaled from other doses, and the other elements and quantities are unchecked at this one. No measured shift was compared for Ba.", "limits": "There is no silicon channel, gate metal or fixed charge, and the layer was put at the interface by hand. The potentials have no explicit long-range electrostatics. PET-MAD's energies favour large dipoles more than r²SCAN's do, so it probably exaggerates differences between layers. The slab's free faces can set its gap. The melt's height is fixed by an assumed volume for each oxide, which the added thickness mostly repeats.", "note": "This is one small glass. Its step scatters from glass to glass by 0.6 to 1.2 V, depending on the layer, so only the mean of many is a prediction. A state's shares are as the DFT code divides it among the atoms, and another division would give other shares.", "zero_of_the_shifts": "The blank only adds HfO₂ to HfO₂, which should shift nothing, yet its vacuum step lies 0.41 ± 0.05 V from that of the stack with no layer, for an unknown cause. So the zero of these shifts is unsure by about that much, and those from the blank were mostly more negative than the measured ones.", "threshold_shift_of_all_cells_V": {"mean": -1.905, "standard_error": 0.092, "cells": 128, "mean_from_the_stack_with_no_layer": -1.495}, "r2SCAN": {"vacuum_step_hafnia_less_silica_eV": 0.465, "slab_gap_eV": 2.797, "highest_filled_state_shares": {"O": 0.89, "Si": 0.0, "Hf": 0.0, "Ba": 0.1}, "lowest_empty_state_shares": {"O": 0.66, "Si": 0.32, "Hf": 0.0, "Ba": 0.02}, "threshold_shift_V": -2.015, "largest_force_left_eV_per_angstrom": 0.096, "dopants": {"Ba": {"effective_coordination_number": 5.35, "oxygen_bond_angstrom": 2.691, "share_of_its_oxygens_on_Si": 0.59, "share_of_its_oxygens_on_Hf": 0.43}}, "Si_O_Si_bridges": 39, "oxygens_on_one_Si": 17, "O_O_bonds": 0}, "structure_from_the_learned_potentials": {"cell_angstrom": [10.5, 10.5, 31.0], "elements": "O Si Si O O O Si O O O O Si O Si Si O Si Si O O O Si Si O O O O O O O O O Si O O O Si Si O O O Si O O O O Si O Si O Si O O O O Si O O Si Si O O Si Si O O Si O Si O O O Hf O O Hf O O Hf O O O Hf Hf Hf O O Hf O O Hf O O Hf O O O Hf O O O O O O Hf Hf O O O O O O O O O O O Hf Hf O O O O O O Hf Hf O O Hf O O Hf Hf Hf O O O O Hf O Hf Hf Hf O O O O O O Ba O O Ba Ba Ba Ba Ba Ba Ba Ba O O Ba O Ba O Ba", "tags": "110111100111101011111011101101111001010000000011000001100111110010010000122122112221122122111222111111122111211212221221112122122211222221111221111111111111111111111111", "positions_angstrom": [[1.816, 2.794, 9.47], [1.85, 8.274, 9.324], [0.545, 3.571, 8.701], [8.901, 2.476, 14.856], [10.175, 4.316, 9.873], [7.865, 0.552, 16.461], [4.95, 2.166, 15.873], [4.433, 6.752, 5.114], [5.133, 9.379, 5.61], [8.006, 0.239, 13.78], [4.854, 5.472, 9.357], [8.688, 4.965, 10.363], [8.535, 8.345, 14.851], [8.955, 9.348, 6.75], [4.955, 8.093, 13.172], [5.259, 4.156, 5.17], [0.237, 8.66, 12.133], [8.066, 9.093, 13.506], [0.638, 7.346, 12.971], [4.504, 0.69, 16.445], [0.373, 3.869, 21.748], [8.358, 6.497, 8.004], [3.889, 10.039, 10.851], [4.772, 6.542, 12.75], [3.612, 3.575, 11.336], [4.256, 7.725, 7.551], [8.775, 6.413, 9.565], [8.528, 4.87, 11.921], [6.817, 6.023, 7.928], [4.085, 9.137, 12.154], [9.065, 8.844, 12.216], [3.104, 0.964, 11.095], [5.694, 0.959, 9.158], [9.848, 2.943, 7.726], [9.446, 10.3, 7.964], [6.529, 8.602, 13.13], [4.066, 5.213, 5.548], [3.249, 2.425, 10.318], [5.896, 3.523, 7.58], [5.955, 1.586, 5.655], [10.474, 4.151, 5.437], [6.244, 3.152, 6.034], [1.408, 8.662, 7.787], [2.59, 8.597, 5.547], [10.284, 9.016, 5.825], [8.441, 7.936, 7.324], [8.765, 5.004, 18.868], [9.846, 1.498, 10.022], [6.064, 0.06, 6.268], [7.864, 3.404, 5.848], [1.165, 8.214, 6.254], [2.559, 4.74, 5.1], [1.379, 4.453, 7.603], [7.333, 1.263, 9.077], [4.619, 2.167, 9.371], [1.242, 4.994, 6.052], [0.971, 6.608, 6.083], [2.538, 6.735, 9.202], [7.783, 1.334, 15.048], [8.902, 0.948, 8.96], [5.405, 10.407, 10.339], [7.264, 4.248, 9.744], [9.262, 3.897, 6.512], [3.867, 6.323, 8.341], [3.064, 9.268, 9.702], [5.434, 0.229, 7.768], [4.122, 8.143, 5.953], [0.719, 8.271, 10.478], [6.134, 4.733, 8.641], [9.126, 5.378, 7.154], [7.634, 10.082, 6.111], [3.843, 5.244, 7.147], [0.282, 2.403, 20.289], [5.562, 7.761, 24.083], [5.561, 10.484, 23.89], [8.933, 4.872, 21.792], [9.062, 7.76, 24.082], [7.314, 5.274, 25.844], [0.412, 7.731, 20.579], [7.247, 4.779, 18.407], [9.064, 10.484, 23.89], [0.311, 2.834, 25.894], [9.062, 3.982, 25.471], [5.566, 5.975, 17.996], [5.538, 4.889, 21.875], [3.811, 5.275, 25.845], [9.06, 2.51, 24.082], [1.488, 5.596, 18.13], [3.811, 8.083, 25.896], [7.311, 2.833, 25.9], [9.069, 10.362, 21.656], [0.337, 1.274, 22.201], [1.387, 5.578, 16.195], [9.063, 9.231, 25.473], [0.312, 8.083, 25.896], [0.313, 0.025, 25.847], [5.78, 6.317, 16.146], [2.109, 4.966, 21.863], [5.521, 0.901, 19.925], [7.352, 6.395, 22.21], [5.262, 8.661, 20.922], [9.14, 8.683, 20.153], [9.835, 5.22, 17.718], [0.311, 5.275, 25.845], [2.062, 3.981, 25.471], [7.283, 7.693, 20.494], [3.774, 6.383, 22.274], [1.859, 1.098, 20.039], [7.312, 0.024, 25.847], [2.356, 8.807, 20.619], [3.562, 5.195, 17.983], [9.064, 5.234, 23.887], [1.273, 3.613, 18.913], [2.063, 10.484, 23.89], [5.562, 5.235, 23.888], [5.562, 2.51, 24.084], [7.214, 3.877, 21.726], [5.562, 3.981, 25.471], [7.311, 6.646, 24.371], [5.498, 6.022, 20.244], [8.906, 6.134, 20.117], [0.258, 6.41, 22.19], [2.062, 2.509, 24.082], [9.142, 3.708, 19.841], [3.812, 2.834, 25.897], [3.812, 1.394, 24.373], [3.861, 7.415, 20.342], [7.312, 8.083, 25.898], [2.061, 5.235, 23.888], [2.062, 9.231, 25.472], [7.392, 1.151, 22.263], [4.206, 7.689, 18.424], [0.311, 6.645, 24.37], [5.563, 9.231, 25.473], [0.31, 1.395, 24.372], [2.062, 7.761, 24.08], [3.812, 0.025, 25.848], [0.823, 7.546, 18.563], [3.81, 0.777, 22.238], [1.975, 0.012, 21.748], [0.807, 3.931, 13.571], [7.311, 1.395, 24.373], [3.811, 6.646, 24.37], [5.729, 0.068, 21.661], [6.265, 1.968, 14.806], [9.396, 0.977, 19.979], [2.049, 6.133, 20.262], [3.757, 2.798, 14.96], [3.786, 3.879, 21.532], [4.271, 8.433, 14.588], [3.603, 5.527, 15.168], [1.191, 0.197, 16.373], [5.399, 3.111, 17.101], [2.768, 0.071, 14.291], [9.718, 5.78, 14.615], [2.851, 9.92, 18.067], [10.07, 1.937, 12.539], [0.814, 2.814, 15.961], [7.323, 2.03, 18.626], [3.792, 2.77, 19.12], [6.109, 8.911, 16.361], [6.897, 7.589, 18.546], [0.879, 10.056, 12.568], [1.752, 5.378, 11.803], [7.398, 9.248, 21.788], [9.759, 9.25, 17.097], [0.308, 9.253, 21.953], [5.866, 4.244, 12.523]]}, "structure_after_r2SCAN": {"cell_angstrom": [10.5, 10.5, 31.0], "elements": "O Si Si O O O Si O O O O Si O Si Si O Si Si O O O Si Si O O O O O O O O O Si O O O Si Si O O O Si O O O O Si O Si O Si O O O O Si O O Si Si O O Si Si O O Si O Si O O O Hf O O Hf O O Hf O O O Hf Hf Hf O O Hf O O Hf O O Hf O O O Hf O O O O O O Hf Hf O O O O O O O O O O O Hf Hf O O O O O O Hf Hf O O Hf O O Hf Hf Hf O O O O Hf O Hf Hf Hf O O O O O O Ba O O Ba Ba Ba Ba Ba Ba Ba Ba O O Ba O Ba O Ba", "tags": "110111100111101011111011101101111001010000000011000001100111110010010000122122112221122122111222111111122111211212221221112122122211222221111221111111111111111111111111", "positions_angstrom": [[1.804, 2.733, 9.395], [1.887, 8.312, 9.302], [0.545, 3.571, 8.701], [9.124, 2.707, 14.736], [10.181, 4.307, 9.868], [8.04, 0.832, 16.313], [5.126, 2.44, 15.533], [4.433, 6.752, 5.114], [5.133, 9.379, 5.61], [8.192, 0.445, 13.616], [4.854, 5.475, 9.348], [8.701, 4.962, 10.36], [8.65, 8.564, 14.693], [8.955, 9.348, 6.75], [5.063, 8.195, 13.089], [5.259, 4.156, 5.17], [0.235, 8.822, 12.018], [8.154, 9.294, 13.359], [0.669, 7.566, 12.921], [4.488, 1.014, 16.002], [0.792, 4.632, 21.57], [8.358, 6.497, 8.004], [3.915, 10.069, 10.793], [4.953, 6.634, 12.69], [3.552, 3.616, 11.241], [4.256, 7.725, 7.551], [8.783, 6.412, 9.561], [8.542, 4.828, 11.912], [6.817, 6.023, 7.928], [4.085, 9.117, 12.055], [9.069, 8.967, 12.031], [3.132, 0.986, 11.052], [5.709, 0.989, 9.14], [9.848, 2.943, 7.726], [9.446, 10.3, 7.964], [6.577, 8.866, 13.036], [4.066, 5.213, 5.548], [3.229, 2.438, 10.256], [5.896, 3.523, 7.58], [5.955, 1.586, 5.655], [10.474, 4.151, 5.437], [6.244, 3.152, 6.034], [1.408, 8.662, 7.787], [2.59, 8.597, 5.547], [10.284, 9.016, 5.825], [8.441, 7.936, 7.324], [9.064, 5.677, 18.749], [9.844, 1.49, 10.035], [6.064, 0.06, 6.268], [7.864, 3.404, 5.848], [1.165, 8.214, 6.254], [2.559, 4.74, 5.1], [1.379, 4.453, 7.603], [7.342, 1.287, 9.03], [4.619, 2.182, 9.33], [1.242, 4.994, 6.052], [0.971, 6.608, 6.083], [2.553, 6.762, 9.21], [8.016, 1.557, 14.874], [8.907, 0.935, 8.979], [5.444, 10.449, 10.334], [7.284, 4.241, 9.713], [9.262, 3.897, 6.512], [3.867, 6.323, 8.341], [3.116, 9.31, 9.619], [5.434, 0.229, 7.768], [4.122, 8.143, 5.953], [0.745, 8.358, 10.42], [6.134, 4.733, 8.641], [9.126, 5.378, 7.154], [7.634, 10.082, 6.111], [3.843, 5.244, 7.147], [0.646, 3.118, 20.157], [5.98, 8.535, 23.948], [5.979, 11.258, 23.754], [9.34, 5.612, 21.675], [9.48, 8.535, 23.946], [7.732, 6.049, 25.709], [0.843, 8.472, 20.461], [7.533, 5.383, 18.322], [9.482, 11.258, 23.755], [0.729, 3.608, 25.759], [9.48, 4.756, 25.336], [5.953, 6.724, 17.967], [5.964, 5.649, 21.762], [4.229, 6.049, 25.709], [9.478, 3.284, 23.946], [1.864, 6.202, 17.997], [4.229, 8.857, 25.761], [7.729, 3.607, 25.765], [9.467, 11.097, 21.531], [0.751, 2.036, 22.057], [1.777, 5.979, 16.095], [9.481, 10.005, 25.338], [0.73, 8.857, 25.761], [0.731, 0.8, 25.712], [6.206, 6.836, 16.099], [2.527, 5.715, 21.735], [6.041, 1.684, 19.788], [7.768, 7.16, 22.096], [5.659, 9.453, 20.768], [9.549, 9.365, 20.023], [10.093, 5.991, 17.574], [0.729, 6.05, 25.709], [2.48, 4.755, 25.336], [7.661, 8.435, 20.38], [4.184, 7.155, 22.138], [2.234, 1.807, 19.878], [7.73, 0.798, 25.712], [2.756, 9.549, 20.494], [3.994, 5.852, 17.937], [9.482, 6.009, 23.752], [1.63, 4.269, 18.721], [2.481, 11.258, 23.754], [5.98, 6.009, 23.753], [5.98, 3.284, 23.949], [7.626, 4.634, 21.631], [5.98, 4.756, 25.336], [7.729, 7.42, 24.236], [5.956, 6.834, 20.16], [9.193, 6.81, 19.978], [0.661, 7.168, 22.046], [2.48, 3.283, 23.947], [9.517, 4.389, 19.676], [4.23, 3.608, 25.762], [4.23, 2.169, 24.237], [4.265, 8.184, 20.241], [7.73, 8.857, 25.763], [2.479, 6.009, 23.753], [2.48, 10.005, 25.337], [7.823, 1.901, 22.135], [4.585, 8.405, 18.302], [0.729, 7.419, 24.235], [5.981, 10.005, 25.338], [0.728, 2.169, 24.236], [2.479, 8.535, 23.945], [4.23, 0.799, 25.713], [1.222, 8.21, 18.414], [4.223, 1.554, 22.07], [2.383, 0.769, 21.613], [0.946, 4.24, 13.524], [7.729, 2.169, 24.238], [4.229, 7.42, 24.235], [6.155, 0.84, 21.529], [6.499, 2.162, 14.567], [9.777, 1.688, 19.84], [2.46, 6.863, 20.129], [4.15, 3.225, 14.487], [4.211, 4.657, 21.378], [4.346, 8.52, 14.491], [4.107, 5.809, 15.258], [1.244, 0.579, 16.177], [5.559, 3.338, 16.798], [2.708, 0.052, 14.155], [9.79, 6.08, 14.56], [2.902, 10.484, 17.902], [10.278, 2.267, 12.442], [1.12, 3.2, 15.819], [7.76, 2.618, 18.297], [4.216, 3.391, 19.044], [6.197, 9.431, 16.122], [7.324, 8.331, 18.39], [0.857, 10.239, 12.398], [2.149, 5.702, 11.996], [7.804, 9.99, 21.661], [9.797, 9.406, 17.035], [0.718, 10.007, 21.813], [5.841, 4.091, 12.513]]}, "run_times": ["melt and quench of 2 cells with the learned potential PET-MAD, 64 runs (168 atoms): 2,013 to 5,289 s each on 4 vCPUs (AMD EPYC, Intel Xeon).", "r²SCAN relaxation, 127 runs (168 atoms): 137 to 1,746 s each on 16 vCPUs (AMD EPYC, Intel Xeon).", "HSE06 single point, 4 runs (168 atoms): 495 to 1,125 s each on 16 vCPUs (AMD EPYC, Intel Xeon).", "r²SCAN relaxation (168 atoms): 643 s on 16 vCPUs (AMD EPYC)."]}